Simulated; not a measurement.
{"formula": "TlPdF4", "space_group": "C2/c", "property": "magnetic ordering temperature, exchange couplings and magnons", "method": {"name": "r²SCAN fit to collinear orders' energies, with a classical Monte Carlo", "program": "The DFT code and UppASD 6.0.2", "known_error": "On insulators in our tests, it came within a quarter of the measured ordering temperature for 8 of 17, and was mostly too high."}, "notes": ["The couplings are from the energies of collinear orders, with the relaxed crystal held. 20 runs were made, in cells of up to 24 atoms. The k-meshes have 60 to 120 points.", "The Curie–Weiss temperature is much rougher than an ordering temperature, and can have the wrong sign where couplings compete.", "A coupling's neighbours are the number of such pairs that an atom of its first site has, on average.", "With the same couplings, quantum spins S would have mean-field and Curie–Weiss temperatures (S + 1)/S times as large as these classical ones.", "The values leave out spin–orbit coupling.", "The remaining notes are on the crystal's structure and ground state.", "r²SCAN can choose the wrong magnetic order, or give one to a crystal that really has none."], "caution": "Some of these results are doubtful; see the notes after them.", "values": {"neel_temperature_K": 56, "mean_field_temperature_K": 130, "curie_weiss_temperature_K": -130, "model_keeps_the_order": true, "magnon_bandwidth_meV": 67, "fastest_magnon_speed_km_per_s": 28, "mean_spins_with_what_they_induce_μB": {"Pd": 1.0}, "chief_couplings": [{"pair": "Pd–Pd", "distance_Å": 3.87, "neighbours": 4, "spins": "opposed", "J_meV": -8.4}]}, "structure": {"cell": {"a": 13.335, "b": 5.362, "c": 5.584, "beta": 110.14}, "sites": [["Tl", "4e", 0, 0.2195, 0.25], ["Pd", "4c", 0.25, 0.25, 0], ["F", "8f", 0.106, 0.3728, 0.9292], ["F", "8f", 0.1993, 0.0734, 0.6655]], "relaxed_in": "r²SCAN", "starting_structure": "a calculated one from the Alexandria database"}, "ground_state": {"method": "r²SCAN", "program": "dft", "energy_above_hull_meV_per_atom": 27, "magnetic_order": "antiferromagnetic"}, "notes_on_the_results": {"notes": ["They are fitted to E = −Σ J e·e over pairs of unit vectors, so a positive J favours parallel spins. There are 7 couplings, out to 7.6 Å, which take in those of longer bonds. Of the couplings, 6 are too small to tell from none, and taken as none. The fit has no separate term for one bond within that reach, at 7.56 Å, so its coupling is either missing or taken in by others. The fit misses the energies by 0.54 meV per spin, where those energies span 35 meV per spin. So large a misfit could hide weak couplings that matter, so the results are rough.", "All of one atom's couplings add up to: Pd +33.5 meV. In such a sum each counts as positive where it favours this order. In the model, parallel spins lie 34 meV per spin above this order, with the structure held.", "In the model this order is stable against every small turn, so no spiral, canting or other order lies lower.", "In one direction its order has next to no stiffness, since its layers or chains are hardly coupled or since couplings cancel, and a lone layer or chain of such spins never quite orders. So the Monte Carlo's figure is only an estimate: the temperature at which the order spreads across the finite sample that was simulated, or across one of its layers. Whether and where the real crystal orders would depend on its anisotropy and on quantum fluctuations, which are left out.", "The magnons are from linear spin-wave theory without anisotropy. The long waves' speed in the slowest direction couldn't be settled.", "The remaining notes are on the crystal's structure and ground state.", "Without a U, the gap in r²SCAN of a compound with moments on an open d shell can be several times too narrow."]}, "run_times": {"this_property": ["r²SCAN single point, 19 runs (spin-polarised): from 10 s to 34 s (both of those: 24 atoms, 60 k-points) on 16 vCPUs, summing to 5.9 min.", "r²SCAN single point (12 atoms, 120 k-points, spin-polarised): 21 s on 4 vCPUs (Intel Xeon).", "UppASD, classical Heisenberg Monte Carlo temperature scan with the model's ground state and spin waves (4 spins and 8 couplings per cell, supercells of some thousands of spins): 67 s on 16 vCPUs (AMD EPYC).", "Together these used 1.9 vCPU-hours."]}}